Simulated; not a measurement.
{"formula": "KCoFe2Br8", "space_group": "P1", "property": "magnetic ground state among collinear orders", "method": {"name": "r²SCAN+U+rVV10 (U = 2.3 eV on Co and 2.5 eV on Fe)", "program": "dft", "known_error": "On oxides and halides with a U in our tests, it told rightly whether a magnet has a net moment or is an antiferromagnet in 158 of 184, missed measured ordered moments by 0.3 μB on average, and gave an order to 10 of 11 that really have none. Its competing phases and elements may have used any of our builds. Put on one zero, their energies agreed within 0.13 meV per atom in nine of ten, but about one magnetic run in fifty ended in another state."}, "notes": ["The moments are spins alone, and a site's is that within a sphere whose radius is about 0.4 of its atom's shortest bond.", "A label such as Fe2 counts that element's sites, in the structure's order.", "In our tests on five chlorides and bromides, the gap in r²SCAN with a U was up to 1.5 eV too narrow.", "With a U, an order of the d orbitals can distort a crystal far more than it really does."], "caution": "Some of these results are doubtful; see the notes after them.", "values": {"magnetic_order": "ferrimagnetic", "kind_of_order_is_decided_in_this_method": true, "net_moment_μB_per_formula_unit": 6.0, "magnetisation_T": 0.19, "site_moments_μB": {"Co": -2.62, "Fe2": 3.52, "Fe1": 3.86, "Br2": 0.12, "Br5": 0.04, "Br4": 0.15, "Br8": 0.1, "Br3": 0.1}, "list_of_orders_from_another_structure_or_filling": [{"order": "the ground state's order (spins opposed in all of the Co–Fe pairs at 4.33 Å, all at 4.47 Å and none of the Fe–Fe pairs at 5.48 Å)", "energy_meV_per_magnetic_atom": -44}, {"order": "spins opposed in all of the Co–Fe pairs at 4.33 Å, all at 4.47 Å and all of the Fe–Fe pairs at 5.48 Å", "energy_meV_per_magnetic_atom": -43}, {"order": "spins opposed in half of the Co–Fe pairs at 4.33 Å, half at 4.47 Å and all of the Fe–Fe pairs at 5.48 Å", "energy_meV_per_magnetic_atom": -30}, {"order": "parallel spins", "energy_meV_per_magnetic_atom": 0}]}, "structure": {"cell": {"a": 6.424, "b": 6.482, "c": 9.311, "alpha": 84.05, "beta": 84.71, "gamma": 70.3}, "sites": [["K", "1a", 0, 0, 0], ["Co", "1a", 0.9634, 0.0342, 0.5175], ["Fe", "1a", 0.3575, 0.4299, 0.2954], ["Fe", "1a", 0.6001, 0.6679, 0.7268], ["Br", "1a", 0.1886, 0.7559, 0.7085], ["Br", "1a", 0.215, 0.2791, 0.5077], ["Br", "1a", 0.2449, 0.819, 0.3056], ["Br", "1a", 0.2581, 0.3673, 0.0744], ["Br", "1a", 0.6271, 0.7594, 0.9657], ["Br", "1a", 0.717, 0.2574, 0.7175], ["Br", "1a", 0.7311, 0.8009, 0.4912], ["Br", "1a", 0.7518, 0.3053, 0.2958]], "relaxed_in": "r²SCAN+U+rVV10 (U = 2.3 eV on Co and 2.5 eV on Fe)", "starting_structure": "a calculated one from the Alexandria database"}, "ground_state": {"method": "r²SCAN+U+rVV10", "program": "dft", "energy_above_hull_meV_per_atom": 79}, "notes_on_the_results": {"notes": ["By their coarse meshes of k-points, the list's energies can be several meV off.", "The runs in the list of orders had another structure, spin state or filling of the orbitals than the ground state, so their energies don't measure the coupling of its spins.", "The crystal's relaxation began in space group C2/m with 12 atoms in the primitive cell, and didn't keep that symmetry.", "Spins are opposed in all of the Co–Fe2 pairs at 4.10 Å and in all of the Co–Fe1 pairs at 4.43 Å.", "This is the lowest state found from 18 collinear starts. The list's distances and energies, per Co or Fe atom, are from rougher runs with fewer k-points, on the structure to which parallel spins first relaxed. With the two compared states relaxed and with the full k-points, this state lies 41 meV per Co or Fe atom below parallel spins. The list leaves out further states, from −26 up. In the list, the states at −44, −43 and 0 are metals.", "Parallel spins gain 69 meV per Co or Fe atom by a distortion that changes the crystal's symmetry, to which an opposed order led, and the comparison allows for that.", "The electrons with a U may settle in several states, and this is the lowest that a search found in this cell. The orbitals with a U have less symmetry than the starting structure, and the atoms were free to follow."]}}